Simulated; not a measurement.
{"formula": "C6H4BO2Br", "space_group": "C2/c", "property": "orbital make-up of the electronic states", "method": {"name": "r²SCAN+rVV10, with Löwdin's projections of the states", "program": "our DFT code", "known_error": "In our tests on 61 crystals, our DFT code and VASP agreed within 0.05 eV on a centre and 1 point on a share nine times in ten, but another choice of orbitals often changes a share by 10 to 60% of itself, and typically moves a centre by 0.1 eV, or by 0.3 for an early metal's d and 0.7 for a metal's p."}, "notes": ["Our DFT code projects the states on free atoms' orbitals, made orthogonal by Löwdin's method, and our own script averages over energy, so counts and shares are approximate.", "A shell's centre is the mean energy of the middle 80% of its filled states, over all its element's atoms, and its marks are the means around their 10% and 90% points. Its count includes its share of the bonds, so a formally empty shell has one too.", "What a shell has below the lowest energy that is counted, as in the 2s bands of N, O and F, is left out, so its count can be short.", "Energies are from the valence-band top, and states are counted down to −12 eV. A shell may have gaps between its marks, so its centre is a mean and needn't be a level. Weight in a distant band can pull a mark far out, and the centre too.", "The shares of the highest filled and the lowest empty state are means over any states that are degenerate with them. Those within 0.3 eV can differ, since a flatter band nearby can outweigh that state.", "The rest of the states lies in shells that aren't named, such as most elements' outer s, or in no orbital, as between the atoms.", "These states are calculated without spin–orbit coupling, which would split Br 4p.", "The remaining notes are on the crystal's structure and ground state.", "In a crystal of molecules, the gap in r²SCAN+rVV10 was typically 35 to 45% narrower than by G₀W₀ in our tests."], "structure": {"cell": {"a": 10.611, "b": 9.956, "c": 7.048, "beta": 120.48}, "sites": [["C", "8f", 0.0704, 0.0115, 0.2665], ["C", "8f", 0.0703, 0.2252, 0.7655], ["C", "8f", 0.1443, 0.1055, 0.7826], ["H", "8f", 0.1252, 0.3192, 0.7775], ["H", "8f", 0.2534, 0.1048, 0.8063], ["B", "4e", 0, 0.2185, 0.25], ["O", "8f", 0.1167, 0.1425, 0.2781], ["Br", "4e", 0, 0.4093, 0.25]], "relaxed_in": "r²SCAN+rVV10", "starting_structure": "a measured one from the Crystallography Open Database"}, "values": {"filled_shells": {"C 2p": {"electrons_per_atom": 2.8, "centre_eV": -4.9, "lower_mark_eV": -9.7, "upper_mark_eV": -0.8}, "H 1s": {"electrons_per_atom": 0.7, "centre_eV": -5.85, "lower_mark_eV": -9.7, "upper_mark_eV": -3.3}, "B 2p": {"electrons_per_atom": 1.2, "centre_eV": -5.69, "lower_mark_eV": -9.5, "upper_mark_eV": -2.1}, "O 2p": {"electrons_per_atom": 4.5, "centre_eV": -5.65, "lower_mark_eV": -9.9, "upper_mark_eV": -3.0}, "Br 4p": {"electrons_per_atom": 5.1, "centre_eV": -3.0, "lower_mark_eV": -5.4, "upper_mark_eV": -2.0}}, "shares_within_0.3_eV_of_the_valence_band_top_percent": {"C 2p": 82, "O 2p": 12, "B 2p": 4, "Br 4p": 2, "the rest": 1}, "shares_within_0.3_eV_of_the_conduction_band_bottom_percent": {"C 2p": 82, "B 2p": 8, "Br 4p": 1, "O 2p": 1, "the rest": 7}, "shares_of_the_highest_filled_state_percent": {"C 2p": 83, "O 2p": 13, "B 2p": 3, "Br 4p": 1, "the rest": 1}, "shares_of_the_lowest_empty_state_percent": {"C 2p": 78, "B 2p": 11, "Br 4p": 2, "O 2p": 1, "the rest": 8}}, "ground_state": {"method": "r²SCAN+rVV10", "program": "our DFT code", "energy_above_hull_meV_per_atom": 245, "magnetic_order": "none"}, "notes_on_the_results": {"notes": ["The remaining notes are on the crystal's structure and ground state.", "Its volume ends 5% smaller than in the measured structure from which it began. The calculation leaves out thermal and zero-point expansion."]}, "run_times": {"this_property": ["Our DFT code, r²SCAN+rVV10 single point with density of states (28 atoms, 4×4×4 k-mesh, 9×9×9 k-mesh for the density of states): 37 s on 16 vCPUs (Intel Xeon)."]}}